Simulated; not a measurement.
{"formula": "MnH2P3O10·2H2O", "space_group": "P2/c", "property": "relaxed structure and formation energy", "method": {"name": "r²SCAN+U+rVV10 (U = 1.7 eV on Mn)", "program": "dft", "known_error": "On oxides and halides with a U in our tests, it missed measured formation enthalpies by 0.03 eV per atom and volumes by 2% on average. Its competing phases and elements may have used any of our builds. Put on one zero, their energies agreed within 0.13 meV per atom in nine of ten, but about one magnetic run in fifty ended in another state."}, "notes": ["The hull is built from a list of measured and predicted phases of these elements, in the same method. Most of those were relaxed by a learned potential and then loosely by DFT, which in a few left the potential's cell as it was.", "The energies of the metals with a U, and of O₂, F₂ and Cl₂, each have a shift that is fitted to measured formation enthalpies.", "The formation energy leaves out zero-point energy, which matters with so much hydrogen.", "A label such as H1 counts that element's sites, in the structure's order.", "The formation energy is relative to Mn's fitted energy, H₂ molecules, black P (measured enthalpies usually start from red P or else from white P, which lies higher) and O₂'s fitted energy.", "Our list of phases has no other structure of this formula, so none was compared.", "In our tests on oxides, the gap in r²SCAN with a U missed measured ones by 0.5 eV on average, and was about as often too wide as too narrow.", "r²SCAN+U+rVV10 can choose the wrong magnetic order, or give one to a crystal that really has none."], "caution": "Some of these results are doubtful; see the notes after them.", "values": {"formation_energy_eV_per_atom": -1.832, "energy_above_hull_meV_per_atom": 20, "band_gap_eV": 1.87, "gap_is_direct": false, "least_direct_gap_eV": 1.89, "density_g_per_cm3": 2.5, "volume_Å3_per_atom": 10.43, "magnetic_order": "antiferromagnetic", "kind_of_order_is_decided_in_this_method": true, "net_moment_μB_per_formula_unit": 0.0, "dimensions_of_bonding": 2, "is_polar": false, "nearest_neighbours_Å": {"H–O": 0.97, "P–O": 1.49, "Mn–O": 1.91}, "neighbours": {"Mn": "6 O (2 at 1.91, 2 at 1.92 and 2 at 2.14 Å) [MnO₆ octahedron, uneven bonds, angles 87 to 93°]", "H1": "1 O at 0.98 Å, facing 1 O at 1.76 Å (O–H···O 163°)", "H2": "2 O at 1.06 and 1.42 Å (174° apart)", "H3": "1 O at 0.97 Å, facing 1 O at 2.09 Å (O–H···O 167°)", "P1 and P2": "4 O at 1.49 to 1.61 Å", "O1, O3 and O4": "1 P at 1.49 to 1.51 Å and 1 Mn at 1.91 to 2.14 Å (P–O–Mn 130 to 136°)", "O2": "2 P at 1.59 and 1.61 Å (137° apart)", "O5": "1 H at 1.06 Å and 1 P at 1.54 Å", "O6": "3 H (1 at 0.97, 1 at 0.98 and 1 at 1.42 Å)"}, "lowest_mixture_of_other_formulas": [{"formula": "H3PO4", "space_group": "P2_1/c", "share_of_atoms": 0.545, "formation_energy_eV_per_atom": -1.667, "structure_is_from": "the Materials Project"}, {"formula": "MnHP2O7", "space_group": "P2_1/c", "share_of_atoms": 0.25, "formation_energy_eV_per_atom": -2.18, "structure_is_from": "the Materials Project"}, {"formula": "MnPO4·H2O", "space_group": "C2/c", "share_of_atoms": 0.204, "formation_energy_eV_per_atom": -1.947}], "energy_above_that_mixture_meV_per_atom": 20}, "structure": {"cell": {"a": 7.705, "b": 4.883, "c": 12.298, "beta": 97.25}, "sites": [["Mn", "2a", 0, 0, 0], ["H", "4g", 0.2926, 0.0704, 0.3562], ["H", "4g", 0.4989, 0.3705, 0.1376], ["H", "4g", 0.5181, 0.0492, 0.639], ["P", "2e", 0, 0.7529, 0.25], ["P", "4g", 0.2246, 0.4915, 0.0996], ["O", "4g", 0.0876, 0.0921, 0.846], ["O", "4g", 0.1406, 0.4512, 0.7104], ["O", "4g", 0.1439, 0.3207, 0.5097], ["O", "4g", 0.1986, 0.19, 0.0748], ["O", "4g", 0.4215, 0.45, 0.6275], ["O", "4g", 0.4131, 0.116, 0.3471]], "relaxed_in": "r²SCAN+U+rVV10 (U = 1.7 eV on Mn)", "before_relaxation": {"source": "a calculated one from the Materials Project", "space_group": "P2/c", "cell": {"a": 7.936, "b": 5.017, "c": 12.54, "beta": 94.88}, "sites": [["Mn", "2a", 0, 0, 0], ["H", "4g", 0.3175, 0.0221, 0.363], ["H", "4g", 0.4771, 0.3248, 0.1278], ["H", "4g", 0.4991, 0.1026, 0.6262], ["P", "2e", 0, 0.754, 0.25], ["P", "4g", 0.2172, 0.4861, 0.0973], ["O", "4g", 0.0874, 0.097, 0.843], ["O", "4g", 0.1374, 0.4495, 0.7086], ["O", "4g", 0.1511, 0.3174, 0.512], ["O", "4g", 0.183, 0.193, 0.0717], ["O", "4g", 0.4115, 0.4897, 0.624], ["O", "4g", 0.4389, 0.0651, 0.3662]]}}, "notes_on_the_results": {"notes": ["DFT reaches this structure both by itself and after a learned potential has taken the relaxation's first steps. No distortion of lower symmetry was looked for, except any that an order of spins or orbitals brings, so the crystal may be unstable against one.", "Through its 6 O, Mn shares corners with 6 P. Through its 4 O, P1 shares corners with 2 Mn and 2 P (P–O–P 137°). Through its 4 O, P2 shares corners with 2 Mn and 1 P (P–O–P 137°).", "The strongest bonds, judged by their lengths, form layers, and the shortest contact between those is H–O at 1.76 Å. Between atoms other than H it is O–O at 2.70 Å.", "The relaxed crystal is itself among the listed phases, one from the Materials Project, and the Materials Project or the COD lists a sample in its space group.", "Occupations of the d shells' natural orbitals, out of 1 for each spin, with U = 1.7 eV on Mn: Mn, majority 1.00, 0.99 × 3, 0.39 and minority 0.23, 0.14, 0.08, 0.06, 0.05.", "The electrons with a U may settle in several states, and this is the lowest that a search found in this cell.", "The band gap is indirect, from the zone-boundary point k = (0, 0, 0.5) to a point near k = (0.45, 0.3, 0.33). The least direct gap lies at a point near k = (0.33, 0.19, −0.33). Here k is in the reciprocal axes of the conventional cell."]}, "run_times": {"relaxation_and_ground_state": ["r²SCAN+U+rVV10 single point, 24 runs (spin-polarised): from 9 s (44 atoms, 24 k-points, light settings) to 32 s (88 atoms, 15 k-points, light settings) on 16 vCPUs (AMD EPYC), summing to 6.5 min.", "r²SCAN+U+rVV10 search for the lowest filling of the orbitals, 2 runs (44 atoms, 6 k-points, spin-polarised, light settings): 76 to 84 s each on 4 vCPUs (AMD EPYC).", "r²SCAN+U+rVV10 search for the lowest filling of the orbitals (44 atoms, 9 k-points, spin-polarised, light settings): 14 s on 16 vCPUs (AMD EPYC).", "r²SCAN+U+rVV10 relaxation, 5 runs (44 atoms, spin-polarised): from 33 s (80 k-points, 2 steps) to 50 s (24 k-points, 15 steps) on 16 vCPUs (AMD EPYC), summing to 3.5 min.", "r²SCAN+U+rVV10 single point with band energies, 2 runs (44 atoms, 80 k-points, spin-polarised): 71 s (bands at 120 k-points) and 86 s (bands at 137 k-points) on 16 vCPUs (AMD EPYC).", "Together these used 3.6 vCPU-hours."]}}